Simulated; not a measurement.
{"what": "The passage of one Mo atom through monolayer h-BN with a single B vacancy, at 2% biaxial tension.", "series": ["Metals through monolayer h-BN with a single B vacancy, at 2% biaxial tension (the metal changes)", "Mo through monolayer h-BN with a single B vacancy, under biaxial tension (the strain changes)"], "method": "Plane-wave PAW DFT in our DFT code, with a smooth cutoff about 510 eV, Gaussian smearing of 0.01 eV, a dipole correction and a search for lower electronic states at each minimum and top. Structures, and every value that names no other method, are from r²SCAN+rVV10 on Γ alone, at its own lattice constant. The values of HSE06+rVV10, rev-vdW-DF2, RPBE are single points at those structures, and not their own minima or saddles. HSE06's rVV10 has our DFT code's own fitted damping. RPBE has no dispersion. The periodic cell is neutral, with one guest, and the sheet free-standing, with no substrate, metal film or field. Energies are static, with no zero-point or thermal terms, and with collinear spin and no spin–orbit coupling.", "search": "The learned potential PET-MAD-S 1.6 proposed the structures: it dropped the atom on up to ten spots of each face (or of one, where they're alike) and put it at 16 random places in the sheet, all within 2.3 Å of the defect's middle, and relaxed 9 ways through, of which 1 had its minima relaxed in DFT. The minima and tops given here were then relaxed in r²SCAN+rVV10, with every atom free and the cell fixed, the tops by a climbing elastic band. The atom was also dropped into the widest channel in r²SCAN+rVV10 itself. The path is the lowest over all those hops, which may be joined through copies by symmetry. Hops that looked far lower than the highest weren't climbed. No path was tried on which the atom stays behind in place of one of the sheet's, so a lower route may exist.", "lab_check": "The barriers are unchecked, as we found no measured one for a metal's passage through a known opening. Against related measurements, mostly on supported sheets or bulk crystals, r²SCAN+rVV10 missed two of our marks. Taking a top under the free atom's energy plus 0.3 eV as passable, it gave 4 of 5 reported outcomes (3 of them inferred with DFT's help), but not the only one that was blocked, Au at bilayer silica. For K on graphene it gave a binding 46% (0.46 eV) stronger, and a height just over 7% lower, than those on graphite, against marks of 25% and 7%. It met our marks on 6 bond lengths in graphene's holes (1.2% off on average; 4 are EXAFS fits of N-doped carbon powders) and on adatoms' sites and magnetism (5 of 6 right, but not Co's site).", "known_errors": "The search can miss a lower path or minimum. A second one, with other random starts and twice the effort, moved 5 of 58 random cases' barriers by over 0.1 eV: one down by 0.4 eV (53%), and four up by 8 to 14%. Another learned potential led DFT to a barrier over 0.1 eV lower in 2 of 27 (by 4 to 5%), and to such a deeper minimum in 1 of 28 (by 7% of its binding). Cells about twice as large moved 10 barriers by 0.05 eV on average (1.5% of their mean, but 45% of the smallest), and their binding energies by up to 7%, though the cases that depend most on the k-mesh weren't among them. In 4 cases VASP, on the same structures, differed by up to 0.02 eV in the barrier (at most 8%) and up to 0.13 eV in the binding energy (29% of that one).", "definitions": "A minimum counts if the guest has pulled none of the sheet's atoms from its place and lies within 3.1 Å of the defect's axis, or else only where no other was found. A landing is the lowest such one that an atom dropped from that side relaxed into, which can lie within the sheet, or at which the proposed paths stopped at over 0.5 Å from the middle on that side, if the way from there has the same top. A barrier is the path's top over that landing, so it leaves out the energy to get away again afterwards. The binding energy is the free atom's and the empty sheet's, less that of the deepest minimum that counts, which needn't lie on the path. A height is over the sheet's middle plane, as that lies about the atom. The solid metal is bcc Mo.", "empty_sheet": {"cell": "N36B35", "unstrained_lattice_constant_A": 2.499, "faces_are_alike": true, "widest_straight_channel_radius_to_the_nuclei_A": 1.67, "buckling_A": 0.0, "cell_moment_muB": {"r²SCAN+rVV10": 1.0, "HSE06+rVV10": 1.0, "rev-vdW-DF2": 1.0, "RPBE": 1.0}, "highest_filled_and_lowest_empty_level_from_the_upper_vacuum_eV": {"r²SCAN+rVV10": [-6.12, -4.8], "HSE06+rVV10": [-6.67, -4.45]}, "about": "This is the lowest form that was found from starts near the plain cut. One whose atoms have hopped to other sites could be lower.", "largest_move_as_the_opening_relaxed_A": 0.23}, "free_atom_moment_muB": {"r²SCAN+rVV10": 6.0, "HSE06+rVV10": 6.0, "rev-vdW-DF2": 6.0, "RPBE": 6.0}, "outcome": "In r²SCAN+rVV10 the opening holds the atom 9.0 eV more tightly than the perfect sheet does, so getting away costs more than passing.", "energies": {"barrier_from_above_eV": {"r²SCAN+rVV10": 1.78, "HSE06+rVV10": 1.67, "rev-vdW-DF2": 1.68, "RPBE": 1.85}, "binding_energy_eV": {"r²SCAN+rVV10": 9.29, "HSE06+rVV10": 9.58, "rev-vdW-DF2": 9.81, "RPBE": 8.73}, "top_over_the_free_atom_eV": {"r²SCAN+rVV10": -7.5, "HSE06+rVV10": -7.92, "rev-vdW-DF2": -8.13, "RPBE": -6.89}, "deepest_minimum_over_the_solid_metal_eV": {"r²SCAN+rVV10": -3.29}, "top_over_the_solid_metal_eV": {"r²SCAN+rVV10": -1.51}, "deepest_minimum_over_an_adatom_on_the_perfect_sheet_eV": {"r²SCAN+rVV10": -9.03, "HSE06+rVV10": -9.34, "rev-vdW-DF2": -9.54, "RPBE": -8.86}, "top_over_an_adatom_on_the_perfect_sheet_eV": {"r²SCAN+rVV10": -7.25, "HSE06+rVV10": -7.68, "rev-vdW-DF2": -7.86, "RPBE": -7.01}}, "agreement": {"barrier_from_above": "The 4 functionals span 0.18 eV (10% of r²SCAN+rVV10's value), and agree on the sign.", "binding_energy": "The 4 functionals span 1.08 eV (12% of r²SCAN+rVV10's value), and agree on the sign.", "top_over_the_free_atom": "The 4 functionals span 1.24 eV (17% of r²SCAN+rVV10's value), and agree on the sign."}, "rates": {"about": "log₁₀ of the passages a second of an atom at the upper landing, by Arrhenius's law with an assumed, and not calculated, attempt frequency of 10¹³ per second. It leaves out getting away on the far side, and the atom's leaving by easier ways.", "at_100_C": {"r²SCAN+rVV10": -11.0, "HSE06+rVV10": -9.6, "rev-vdW-DF2": -9.7, "RPBE": -12.0, "spread_in_decades": 2.4}, "at_400_C": {"r²SCAN+rVV10": -0.3, "HSE06+rVV10": 0.5, "rev-vdW-DF2": 0.4, "RPBE": -0.9, "spread_in_decades": 1.3}}, "landing_from_above": {"height_A": 1.16, "nearest_neighbours_A": {"N": [1.94, 1.94, 1.94]}, "guest_hirshfeld_moment_muB": 2.56, "guest_bader_charge_e": 1.43, "largest_move_of_a_sheet_atom_A": 0.36, "cell_moment_muB": {"r²SCAN+rVV10": 3.0, "HSE06+rVV10": 3.0, "rev-vdW-DF2": 3.0, "RPBE": 3.0}, "highest_filled_and_lowest_empty_level_from_the_upper_vacuum_eV": {"r²SCAN+rVV10": [-4.41, -1.89], "HSE06+rVV10": [-4.96, -1.76]}}, "top_of_the_path": {"height_A": -0.03, "nearest_neighbours_A": {"N": [1.87, 1.87, 1.88]}, "guest_hirshfeld_moment_muB": 2.35, "guest_bader_charge_e": 1.51, "largest_move_of_a_sheet_atom_A": 0.52, "cell_moment_muB": {"r²SCAN+rVV10": 3.0, "HSE06+rVV10": 3.0, "rev-vdW-DF2": 3.0, "RPBE": 3.0}, "highest_filled_and_lowest_empty_level_from_the_upper_vacuum_eV": {"r²SCAN+rVV10": [-3.81, -2.38], "HSE06+rVV10": [-4.49, -2.21]}, "energy_of_bending_the_sheet_alone_eV": 1.04}, "path": {"about": "From above to below, in r²SCAN+rVV10. Energies count from the landing from above, and the images' include the smearing's entropy.", "steps": [{"minimum_eV": 0.0, "height_A": 1.16, "nearest_neighbours_A": {"N": [1.94, 1.94, 1.94]}}, {"hop": "climbed", "top_eV": 1.78, "images_height_A": [1.16, 1.0, -0.03, -1.01, -1.16], "images_eV": [0.0, 0.27, 1.78, 0.21, 0.0], "images_cell_moment_muB": [3.0, 3.0, 3.0, 3.0, 3.0]}, {"minimum_eV": 0.0, "height_A": -1.16, "nearest_neighbours_A": {"N": [1.94, 1.94, 1.94]}}], "crosses_this_far_from_the_axis_A": 0.0}, "structures": {"about": "Cartesian positions in Å, from r²SCAN+rVV10, of the guest and of 24 of the sheet's atoms about its way.", "cell": [[15.296, 0.0, 0.0], [-7.648, 13.247, 0.0], [0.0, 0.0, 14.0]], "empty": ["N 1.46 -0.86 0.00", "B -1.32 2.24 0.00", "N -0.01 1.70 0.00", "N -1.29 3.72 0.00", "B 1.28 -2.26 0.00", "N 2.58 -2.98 0.00", "B 2.58 0.01 0.00", "N 3.86 -0.75 0.00", "B 1.30 2.23 0.00", "N 2.56 1.48 0.00", "B 0.00 4.44 0.00", "N 1.28 3.71 0.00", "B 3.84 -2.22 0.00", "B 3.83 2.21 0.00", "N -3.85 -0.74 0.00", "B -3.83 -2.21 0.00", "N -2.57 -2.96 0.00", "B -2.58 0.03 0.00", "N -1.45 -0.84 0.00", "B -3.84 2.22 0.00", "N -2.57 1.49 0.00", "B 0.00 -4.44 0.00", "B -1.27 -2.25 0.00", "N 0.00 -2.97 0.00"], "landing_from_above": ["Mo 0.00 0.00 1.35", "N 1.45 -0.84 0.36", "B -1.29 2.27 0.14", "N 0.00 1.67 0.36", "N -1.29 3.73 -0.02", "B 1.32 -2.26 0.14", "N 2.58 -2.98 -0.02", "B 2.62 -0.02 0.14", "N 3.87 -0.74 -0.02", "B 1.29 2.27 0.14", "N 2.56 1.48 0.13", "B 0.00 4.44 -0.03", "N 1.29 3.73 -0.02", "B 3.85 -2.22 -0.03", "B 3.83 2.21 0.03", "N -3.87 -0.74 -0.02", "B -3.85 -2.22 -0.04", "N -2.58 -2.98 -0.02", "B -2.62 -0.02 0.14", "N -1.45 -0.84 0.36", "B -3.83 2.21 0.03", "N -2.56 1.48 0.13", "B 0.00 -4.42 0.03", "B -1.32 -2.26 0.14", "N 0.00 -2.95 0.13"], "top_of_the_path": ["Mo 0.00 0.02 -0.11", "N 1.59 -0.89 -0.50", "B -1.30 2.32 0.21", "N 0.00 1.79 0.51", "N -1.30 3.76 0.09", "B 1.37 -2.29 -0.30", "N 2.61 -3.01 -0.10", "B 2.68 -0.03 -0.15", "N 3.92 -0.76 0.00", "B 1.30 2.32 0.21", "N 2.55 1.47 0.05", "B 0.00 4.47 0.08", "N 1.30 3.76 0.09", "B 3.87 -2.23 -0.03", "B 3.83 2.21 0.05", "N -3.92 -0.76 0.00", "B -3.87 -2.23 -0.03", "N -2.61 -3.01 -0.10", "B -2.68 -0.03 -0.15", "N -1.59 -0.89 -0.50", "B -3.83 2.21 0.05", "N -2.55 1.47 0.05", "B 0.00 -4.42 -0.13", "B -1.37 -2.29 -0.30", "N 0.00 -2.95 -0.28"]}, "run_times": ["relaxation with r²SCAN+rVV10 in our DFT code (2 atoms): 4 s on 8 vCPUs (AMD EPYC).", "starting structures, relaxed by the learned potential PET-MAD-S 1.6 (71 atoms): 70 s on 4 vCPUs (AMD EPYC).", "r²SCAN+rVV10 relaxations in our DFT code, with searches for lower electronic states, 17 runs (71 to 72 atoms): 81 to 482 s each on 16 vCPUs (AMD EPYC, Intel Xeon).", "a search for resting places and paths, by the learned potential PET-MAD-S 1.6 (72 atoms): 385 s on 8 vCPUs (AMD EPYC).", "r²SCAN+rVV10 climbing elastic band in our DFT code, with a search for lower electronic states at its top, 2 runs (72 atoms): 247 to 396 s each on 16 vCPUs (AMD EPYC).", "single points in our DFT code, with searches for lower electronic states, by r²SCAN+rVV10, rev-vdW-DF2, RPBE, 4 runs (1 to 72 atoms): 44 to 166 s each on 16 vCPUs (AMD EPYC).", "HSE06+rVV10 single point in our DFT code, started from r²SCAN+rVV10's, with searches for lower electronic states, 4 runs (1 to 72 atoms): 12 to 29 s each on one H200.", "single points in our DFT code, with searches for lower electronic states, by r²SCAN+rVV10 (71 atoms): 77 s on 16 vCPUs (Intel Xeon).", "r²SCAN+rVV10 relaxation of the solid metal in our DFT code (1 atoms): 9 s on 8 vCPUs (AMD EPYC)."]}